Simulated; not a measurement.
{"formula": "RbCaCoCl5", "space_group": "C2/c", "property": "effective masses", "method": {"name": "r²SCAN+U+rVV10 without spin–orbit coupling or phonons, as the bare bands' conductivity masses, averaged over each edge's carriers at 300 K", "program": "The DFT code and BoltzTraP2 26.3.1"}, "notes": ["A carrier's mass is the harmonic mean over directions.", "The distance to the next band is the least at one k-point, among the states within 0.1 eV of the edge.", "A density-of-states mass is that of one band with both spins which would hold as many carriers.", "The moments are held in their order, which a real crystal may have lost at 300 K. Another order, even of nearly the same energy, can halve or double a heavy mass.", "These masses can depend strongly on the U, and with the same U two codes differed by a quarter in one of our tests. Real carriers in such a crystal may hop as small polarons, which are left out.", "Coordinates of k are in the reciprocal axes of the conventional cell.", "The remaining notes are on the crystal's structure and ground state.", "In our tests on five chlorides and bromides, the gap in r²SCAN with a U was up to 1.5 eV too narrow.", "r²SCAN+U+rVV10 can choose the wrong magnetic order, or give one to a crystal that really has none."], "caution": "Some of these results are doubtful; see the notes after them.", "values": {"electron_mass_mₑ": 17, "electron_masses_by_direction_mₑ": {"along b": 12, "at 18° from the normal to the bc plane": 17, "at 18° from c": 33}, "electron_density_of_states_mass_mₑ": 7.6, "effective_density_of_conduction_states_at_300_K_per_cm3": 5.2e+20, "conduction_bottom_at": "zone-boundary point k = (0, 1, 0)", "distance_to_the_next_conduction_band_of_its_spin_eV": 0.0, "distance_to_the_conduction_bottom_of_the_other_spin_eV": 1.57, "hole_mass_mₑ": 12, "hole_masses_by_direction_mₑ": {"at 5° from a": 9.5, "along b": 11, "at 5° from the normal to the ab plane": 21}, "hole_density_of_states_mass_mₑ": 9.7, "effective_density_of_valence_states_at_300_K_per_cm3": 7.6e+20, "valence_top_at": "near k = (0.2, 1, −0.25)", "distance_to_the_next_valence_band_of_its_spin_eV": 0.0, "distance_to_the_valence_top_of_the_other_spin_eV": 0.18}, "structure": {"cell": {"a": 8.847, "b": 11.954, "c": 9.573, "beta": 112.72}, "sites": [["Rb", "4e", 0, 0.3494, 0.25], ["Ca", "4a", 0, 0, 0], ["Co", "4e", 0, 0.685, 0.25], ["Cl", "4e", 0, 0.0866, 0.25], ["Cl", "8f", 0.1154, 0.2089, 0.6195], ["Cl", "8f", 0.1806, 0.4249, 0.9369]], "relaxed_in": "r²SCAN+U+rVV10 (U = 2.3 eV on Co)", "starting_structure": "a calculated one from the Alexandria database"}, "ground_state": {"method": "r²SCAN+U+rVV10", "program": "dft", "energy_above_hull_meV_per_atom": 41, "magnetic_order": "ferromagnetic", "kind_of_order_is_decided_in_this_method": false}, "notes_on_the_results": {"notes": ["The conduction band comes within 0.02 eV of its bottom at a point near k = (0.2, 1, −0.25) too.", "The remaining notes are on the crystal's structure and ground state.", "The magnetic order is undecided, since the lowest states are too close to rank with confidence.", "The gap depends on the order: in r²SCAN+U+rVV10 and on the same k-points, another state, with opposed spins and no net moment, has a gap that is 0.08 eV wider."], "on_the_method": {"known_error": "We have no test on magnets or on bands as narrow as its electrons' and holes', whose masses depend strongly on the functional and the U, and whose real carriers often hop as small polarons."}}, "run_times": {"this_property": ["r²SCAN+U+rVV10 single point with band energies, 5 runs (16 atoms, 100 k-points, spin-polarised): from 33 s (bands at 2 k-points) to 3.4 min (bands at 235 k-points) on 16 vCPUs (Intel Xeon), summing to 8.3 min.", "BoltzTraP2, band interpolation and Boltzmann transport (16 atoms, 15 bands, 250 irreducible k-points): 6 s on 4 vCPUs (AMD EPYC).", "Together these used 2.2 vCPU-hours."]}}